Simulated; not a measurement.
{"formula": "Fe(SO4)F", "space_group": "P-1", "property": "magnetic ground state among collinear orders", "method": {"name": "r²SCAN+U (U = 2.5 eV on Fe)", "program": "dft", "known_error": "On oxides and halides with a U in our tests, it told rightly whether a magnet has a net moment or is an antiferromagnet in 158 of 184, missed measured ordered moments by 0.3 μB on average, and gave an order to 10 of 11 that really have none. Its competing phases and elements may have used any of our builds. Put on one zero, their energies agreed within 0.13 meV per atom in nine of ten, but about one magnetic run in fifty ended in another state."}, "notes": ["The moments are spins alone, and a site's is that within a sphere whose radius is about 0.4 of its atom's shortest bond.", "A label such as Fe1 counts that element's sites, in the structure's order.", "In our tests on oxides, the gap in r²SCAN with a U missed measured ones by 0.5 eV on average, and was about as often too wide as too narrow."], "caution": "Some of these results are doubtful; see the notes after them.", "structure": {"cell": {"a": 5.185, "b": 5.148, "c": 7.374, "alpha": 68.37, "beta": 68.73, "gamma": 84.44}, "sites": [["Fe", "1a", 0, 0, 0], ["Fe", "1g", 0, 0.5, 0.5], ["S", "2i", 0.3624, 0.0719, 0.262], ["O", "2i", 0.2429, 0.2086, 0.4162], ["O", "2i", 0.2249, 0.1639, 0.1059], ["O", "2i", 0.3409, 0.8458, 0.8421], ["O", "2i", 0.3305, 0.7651, 0.3705], ["F", "2i", 0.0597, 0.3465, 0.7634]], "relaxed_in": "r²SCAN+U (U = 2.5 eV on Fe)", "starting_structure": "a calculated one from the Materials Project"}, "values": {"magnetic_order": "antiferromagnetic", "kind_of_order_is_decided_in_this_method": true, "net_moment_μB_per_formula_unit": 0.0, "site_moments_μB": {"Fe1": [4.04, -4.04], "Fe2": [4.04, -4.04], "O1": [0.05, -0.05], "O2": [0.06, -0.06], "O3": [0.06, -0.06], "O4": [0.05, -0.05]}, "list_of_orders": [{"order": "the ground state's order (spins opposed in all of the Fe1–Fe2 pairs at 3.64 Å, all of the Fe1–Fe1 pairs at 5.15 Å, all at 5.19 Å and all of the Fe2–Fe2 pairs at 5.19 Å)", "energy_meV_per_magnetic_atom": -54}, {"order": "spins opposed in all of the Fe1–Fe2 pairs at 3.64 Å, none of the Fe1–Fe1 pairs at 5.15 Å, none at 5.19 Å and none of the Fe2–Fe2 pairs at 5.19 Å", "energy_meV_per_magnetic_atom": -50}, {"order": "spins opposed in all of the Fe1–Fe2 pairs at 3.64 Å, all of the Fe1–Fe1 pairs at 5.15 Å, none at 5.19 Å and none of the Fe2–Fe2 pairs at 5.19 Å", "energy_meV_per_magnetic_atom": -47}, {"order": "parallel spins", "energy_meV_per_magnetic_atom": 0}]}, "ground_state": {"method": "r²SCAN+U", "program": "dft", "energy_above_hull_meV_per_atom": 0}, "notes_on_the_results": {"notes": ["By their coarse meshes of k-points, the list's energies can be several meV off.", "Spins are opposed in all of the Fe1–Fe2 pairs at 3.64 Å and in all of the Fe1–Fe1 pairs at 5.15 Å. The spins form alternating (1 −1 1) layers, 3.0 Å apart.", "This is the lowest state found from 14 collinear starts. The list's distances and energies, per Fe, are from rougher runs with fewer k-points, on the structure relaxed from parallel spins. With the two compared states relaxed and with the full k-points, this state lies 55 meV per Fe below parallel spins. The list leaves out further states, from −47 up."]}}